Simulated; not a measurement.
{"property": "core-level binding energies and their shifts (XPS)", "surface": "AlN(0001), with three F for every four top Al atoms", "species": "HF (hydrogen fluoride), adsorbed whole. Its F is bonded to 1 Al of the surface; its H is bonded to 1 F of the surface. It accepts 1 hydrogen bond. Within the slab 3 Al–F bonds opened.", "structure_from": "r²SCAN+rVV10 in our DFT code relaxed it, after a search with a learned potential. It's the lowest structure found in which the adsorbate stays whole, and its reactions, which may lead lower, weren't searched for. In that functional it lies at -1.70 eV from the clean slab and the free adsorbate.", "series": ["Core levels after adsorption of the hydrides of C, N, O and F on AlN(0001), with three F for every four top Al atoms, changing the element", "Core levels after adsorption of the hydrogen halides on AlN(0001), with three F for every four top Al atoms, changing the halogen", "Core levels after adsorption of HF on F-ended (0001) faces of semiconductors, changing the compound", "Core levels after adsorption of HF on AlN(0001), changing how the surface is ended"], "slab": "The slab was cut from the bulk crystal, with 4 bilayers, and H on three in four of the back's N atoms, which fills its bands. The lowest 2 bilayers and those H are held. The top's arrangement is the lowest in DFT of several that annealing with the learned potential PET-MAD-S proposed. Here its cell has 48 N, 48 Al, 10 H and 10 F in all, on 1.00 nm², which makes 1.00 of the added species per nm². The slab is undoped, so the field of the crystal's spontaneous polarisation isn't screened by carriers. Its lowest empty level lies at its back, which narrows its gap and can take an adsorbate's electron. In the pattern that was calculated for this cell, two F in three lean into uneven bridges.", "definition": "A binding energy is the energy that takes one electron out of that atom's core shell, with the other electrons relaxed and the nuclei held, as in the main line of an X-ray photoelectron spectrum (XPS). It counts from the clean face's vacuum level, with the substrate's own lines held where they are on the clean face, as spectra are aligned in practice. A measured spectrum counts from the sample's Fermi level, and so lies several eV lower, so it's the distances between the lines here, the substrate's included, that compare with one. A shift is this line less the other, so that a positive one is a higher binding energy. Its initial-state part is the change in the depth of the shell's Kohn–Sham level without a hole, and its final-state part is the rest, which is negative where the hole is better screened. Satellites, multiplets and vibrations are left out.", "method": "Plane-wave PAW DFT in VASP 6.6.1, in r²SCAN, HSE06 and PBEsol, all on that one structure, with a cutoff of 450 eV, real-space projectors, Gaussian smearing of 0.05 eV, the Γ point, and the Coulomb kernel cut off across the vacuum. The PAW files are N_GW, Al_GW, H and F. Each energy is the difference of two self-consistent total energies, with and without the hole (ΔSCF). The hole is spherical and has no spin, and the rest of the core is frozen. The runs have no spin. The electron leaves the slab. Our own classical correction turns the thin slab, with a hole in every cell, into a thick solid with one hole. It treats the hole as a charge in a layered dielectric (after Komsa and Pasquarello, Phys. Rev. Lett. 110, 095505, 2013), whose permittivity is the slab's own answer to a field in r²SCAN. With a hole the bands' fillings are held, with few or no empty bands, so VASP's warnings of too few bands and of their order are expected. The energy is minimised until a step gains under 3 meV, or for at most 16 steps (twice, if those still gain over 30), in PBEsol from the ground state's orbitals, and then in each other functional from the last one's. That aims at the state which grows out of the ground state, though where the hole pulls an empty level down, electrons can drift into it. Charges are Bader's, from critic2, and count the hole's own. They're only a rough guide to a shift, since a hole makes its atom's basin swell, and the border between two atoms of one element moves easily. So a species' gain of Bader electrons overstates what the hole draws from the slab, most of all where its atom is bonded to the surface. A bond here is a distance within about 0.4 Å of the sum of two covalent radii.", "scale": "The calculation gives only differences, so each functional is made to match one measured line of each element, which no shift depends on: F 1s at 694.31 eV in HF gas (as given by Beach, 1985); Al 2p3/2 at 72.7 eV from the Fermi level in aluminium (as given by Preobrajenski et al., 2021), with HSE06 made to match r²SCAN on AlCl3 gas instead; N 1s at 405.52 eV in NH3 gas (as given by Jana and Herbert, 2023). ", "known_errors": "Our lab check was on OH, water and small molecules on oxides, half of them on TiO₂. r²SCAN missed 14 measured shifts between two lines of one element in one sample by 0.30 eV on average, or 11% of their mean size (HSE06 by 0.31 eV and PBEsol by 0.29 eV), and by 1.1 at most, and had the right sign in 14 of the 14 of 0.2 eV or more. It missed 4 distances between lines of unlike elements by 0.34 eV on average, or 0.16% (HSE06 by 0.26 eV and PBEsol by 0.53 eV), and by 0.5 at most. That met our own marks. It had no case like this one, with such a species on this sort of substrate, so these values' errors may be larger. The scale of Al is set in a metallic crystal, and carries over to other materials less well. On such scales r²SCAN's binding energies of gases were off from measurements by -0.1 to +0.1 eV for Sn, -1.2 to -0.3 eV for Ti, -1.1 to -0.3 eV for Cr, +0.3 to +0.4 eV for Fe and +0.2 to +0.9 eV for Co (at most 0.3%), and no other element was tested. A distance between such a line and another element's has that error too, and shifts between like compounds should be surer. On the molecules by which we chose the PAW files, r²SCAN's shifts differed on average from those of all-electron PySCF, whose whole core relaxes, by 0.03 eV for F (3%; 8 molecules; 0.01 eV in the final-state part alone), 0.15 eV for Al (6%; 6 molecules; 0.09 eV in the final-state part alone) and 0.04 eV for N (1%; 8 molecules; 0.02 eV in the final-state part alone). In tests on a few insulators and semiconductors, a line moved by 0.03 eV on average and 0.16 at most with the holes twice as far apart, at the same coverage (21 holes, in PBEsol); by 0.03 eV on average and 0.10 at most with a thicker slab (9 holes, in PBEsol); by 0.01 eV on average and 0.08 at most with a finer k-mesh (15 holes, in PBEsol); by 0.03 eV on average and 0.13 at most with a cutoff of 600 eV and exact projectors (9 holes, in r²SCAN). Between our thin slabs of one compound, the distance of the substrate's own lines from each other varies by up to about 0.4 eV (0.7 in SrTiO₃). No shift of a surface species from a free molecule was checked against measurements, and such a one also has the error of the face's vacuum level. The lines are for this coverage, and include the field of the species in the other cells. In three PBEsol tests outside metals, a quarter of the coverage moved a line by 0.14 to 0.37 eV, or 14 to 27% of the species' change to the vacuum level. A line also depends on its structure: bonds 0.02 Å shorter moved one molecule's Hf 4f by 0.22 eV.", "doubts_on_the_structure": ["It counts as whole, but has 1 F–H bond stretched by over 18%, and so has gone part of the way to a reaction."], "substrate": {"about": "Its own lines are of a hole on one atom near the clean slab's middle, which is only 5 Å under its outermost atoms, moved by their initial-state shifts to the mean of that element's atoms there.", "doubt": "This polar slab has a field of its own, which tilted the inner levels by about 0.38 eV a bilayer in a PBEsol test of one ending. That lowers the top's lines against the substrate's own by roughly 0.55 eV, which isn't taken out, and can be most of a shift.", "binding_energy_eV": {"Al 2p3/2": {"r²SCAN": 80.04, "HSE06": 80.06, "PBEsol": 79.88}, "N 1s": {"r²SCAN": 403.33, "HSE06": 403.48, "PBEsol": 403.47}}, "standard_deviation_of_those_atoms'_levels_in_r²SCAN_eV": {"Al": 0.25, "N": 0.09}, "electronic_permittivity_in_the_slab's_middle_in_r²SCAN": 4.3, "change_of_the_vacuum_level_from_the_clean_face's_in_r²SCAN_eV": 0.6}, "lines": [{"line": "F 1s", "atom": "F1", "which_is": "F in HF, bonded to H, and to Al of the surface", "atoms_like_it_with_itself": 1, "bond_lengths_ang": {"H": [1.16], "surface Al": [1.77]}, "height_over_the_clean_face's_outermost_heavy_atom_ang": 0.0, "binding_energy_eV": {"r²SCAN": 693.0, "HSE06": 692.94, "PBEsol": 692.9}, "shifts": [{"from": "free HF's F bonded to H", "eV": {"r²SCAN": -1.31, "HSE06": -1.37, "PBEsol": -1.41}, "initial-state_part_in_r²SCAN_eV": 1.54, "final-state_part_in_r²SCAN_eV": -2.85}], "in_r²SCAN": {"bader_charge_without_and_with_the_hole_e": [-0.81, -0.01], "species'_gain_of_bader_electrons_with_the_hole": 0.19, "correction_for_the_hole's_images_already_included_eV": 3.21}}, {"line": "Al 2p3/2", "atom": "Al2", "which_is": "surface Al bonded to 3 N, and to F of the species", "atoms_like_it_with_itself": 1, "bond_lengths_ang": {"N": [1.88, 1.89, 1.89], "species F": [1.77]}, "height_over_the_clean_face's_outermost_heavy_atom_ang": -1.8, "binding_energy_eV": {"r²SCAN": 80.46, "HSE06": 80.49, "PBEsol": 80.27}, "shifts": [{"from": "the substrate's own line", "eV": {"r²SCAN": 0.42, "HSE06": 0.43, "PBEsol": 0.39}, "initial-state_part_in_r²SCAN_eV": 0.05, "final-state_part_in_r²SCAN_eV": 0.37}], "in_r²SCAN": {"bader_charge_without_and_with_the_hole_e": [2.43, 2.76], "correction_for_the_hole's_images_already_included_eV": 2.95}}, {"line": "F 1s", "atom": "F3", "which_is": "surface F bonded to H and Al", "atoms_like_it_with_itself": 1, "bond_lengths_ang": {"H": [1.14], "Al": [1.78]}, "height_over_the_clean_face's_outermost_heavy_atom_ang": 0.0, "binding_energy_eV": {"r²SCAN": 693.14, "HSE06": 693.07, "PBEsol": 693.03}, "in_r²SCAN": {"bader_charge_without_and_with_the_hole_e": [-0.81, -0.01], "correction_for_the_hole's_images_already_included_eV": 3.21}}, {"line": "F 1s", "atom": "F4", "which_is": "surface F bonded to Al", "atoms_like_it_with_itself": 2, "bond_lengths_ang": {"Al": [1.67]}, "height_over_the_clean_face's_outermost_heavy_atom_ang": -0.1, "binding_energy_eV": {"r²SCAN": 690.6, "HSE06": 690.53, "PBEsol": 690.56}, "in_r²SCAN": {"bader_charge_without_and_with_the_hole_e": [-0.85, -0.01], "range_of_the_like_atoms'_initial-state_shifts_from_this_one_eV": [0.0, 0.22], "correction_for_the_hole's_images_already_included_eV": 3.19}}, {"line": "Al 2p3/2", "atom": "Al5", "which_is": "surface Al bonded to 3 N and F", "atoms_like_it_with_itself": 1, "bond_lengths_ang": {"N": [1.86, 1.88, 1.94], "F": [1.91]}, "height_over_the_clean_face's_outermost_heavy_atom_ang": -1.8, "binding_energy_eV": {"r²SCAN": 81.02, "HSE06": 81.07, "PBEsol": 80.81}, "shifts": [{"from": "the substrate's own line", "eV": {"r²SCAN": 0.98, "HSE06": 1.01, "PBEsol": 0.93}, "initial-state_part_in_r²SCAN_eV": 0.68, "final-state_part_in_r²SCAN_eV": 0.3}], "in_r²SCAN": {"bader_charge_without_and_with_the_hole_e": [2.42, 2.67], "correction_for_the_hole's_images_already_included_eV": 2.92}}], "agreement_of_the_functionals": {"shifts_whose_sign_they_agree_on": 3, "shifts_whose_sign_they_disagree_on": 0, "their_mean_span": "0.07 eV, or 8% of the shifts' mean size"}, "clean_face's_top_atoms'_binding_energies_in_r²SCAN_eV": ["F bonded to Al, 0.0 Å deep: 690.78", "Al bonded to 3 N and 2 F, 1.7 Å deep: 81.33", "F bonded to 2 Al, 0.5 Å deep: 692.13", "Al bonded to F and 3 N, 1.7 Å deep: 80.08", "Al bonded to F and 3 N, 1.8 Å deep: 80.69"], "structure": {"about": "In Å, with z along the outward normal. The atoms with lines are numbered, and the rest of the species and the slab's nearest atoms follow.", "cell_ang": [[10.752, 0.0, 0.0], [-5.376, 9.311, 0.0], [0.0, 0.0, 21.0]], "atoms": ["F1 0.00 0.00 0.00", "Al2 0.39 0.04 -1.72", "F3 -1.90 -1.26 0.01", "F4 -4.72 6.74 -0.09", "Al5 -4.79 3.27 -1.72", "H -0.93 -0.68 0.16", "Al -4.96 6.30 -1.69", "Al -2.29 -1.49 -1.71", "N -3.09 3.12 -2.47", "N -5.86 4.73 -2.27", "N -0.46 1.62 -2.29", "N -0.51 -1.49 -2.35", "N 2.21 0.00 -2.20", "F -3.77 4.29 -0.48", "N -5.75 1.64 -2.15", "F -4.53 -1.27 -0.45", "Al -2.39 4.70 -1.73", "N -3.21 6.25 -2.39", "F -2.66 1.64 -0.14", "N -3.13 0.04 -2.37", "Al 2.21 0.05 -4.15", "Al -2.27 1.60 -1.77", "Al -5.87 4.72 -4.17", "Al -0.47 1.62 -4.18", "Al -3.14 3.15 -4.29", "Al -0.49 -1.50 -4.21", "N 0.43 0.07 -4.79", "N -4.97 3.17 -4.80", "Al -5.83 1.62 -4.13", "N -3.25 -3.04 -2.22"]}, "run_times": ["the ground state of a slab in VASP, in PBEsol and then r²SCAN and then HSE06, with its answer to a field (116 atoms): 870 s on 16 vCPUs (AMD EPYC).", "a core hole of a slab in VASP, in PBEsol and then r²SCAN and then HSE06, 5 runs (116 atoms): 317 to 510 s each on 16 vCPUs (AMD EPYC, Intel Xeon)."]}